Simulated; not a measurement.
{"film": "amorphous In–Ga–Zn oxide (In:Ga:Zn = 2:1:1)", "defect": "one added H", "method": "Plane-wave PAW DFT in VASP 6.6.1, with the potentials In_d, Ga_d_GW, Zn, O and H, at 450 eV, in a periodic amorphous cell of about 72 metal atoms, made self-consistent at the one k-point (¼, ¼, ¼). Each run begins with a rough one in PBEsol, which in a charged cell gives a BRMIX warning, as it starts from neutral atoms. Every run is a single point at a structure that r²SCAN relaxed in our DFT code, in a cell that a learned potential had quenched. A defect's structure is a minimum from a search about one site. It needn't be the lowest there, nor its charge the stable one. The cell has one defect for about 100 O, and a uniform background cancels any charge. Its O are matched to the perfect film's by the least movement, which also names any vacant site, and a distance from the defect is from the nearest of that site and its H. r²SCAN and LAK are meta-GGAs, and HSE06 is a screened hybrid. A shift is a core electron's binding energy, as XPS sees it, less its element's mean in the perfect cell. An initial-state shift has no hole, and is that of the depth of r²SCAN's 1s level, for the metals too. A shift with the hole comes from the cost in total energy of taking an electron from one atom's O 1s, In 3d, Ga 2p or Zn 2p shell and out of the cell, while the valence electrons relax, without spin, and the atoms and the other core electrons are held. That cost less the 1s level's depth is set against its mean over eight O, or two atoms of that metal, drawn at random from the perfect cell, and the difference is added to the initial-state shift. A defect's cell is aligned with the perfect one on the levels of the half of the atoms that lie furthest from the defect. The atoms described are any hydroxyl's O, the nearest metal to any H on metal and, where electrons are trapped, the nearby metal or pair of metals whose spheres gain most s electrons in r²SCAN. Beside an H, those must also match the metals that hold the electrons in our DFT code. If that leaves no O or no metal, the most changed one is added, which is that within 4 Å whose 1s level the defect moves most, up or down. In, Ga and Zn count as bonded to O within 2.65, 2.35 and 2.5 Å, and to H within 2.45, 2.2 and 2.25, and H to O within 1.3.", "film's_making": "The film is modelled by 8 cubic, periodic and stoichiometric cells of 171 atoms, with no surface and no hydrogen of their own. A learned potential cooled each from a melt, at 10 K/ps from 1,900 to 700 K, at no pressure. r²SCAN relaxed the cells to zero pressure, though a cube keeps a shear stress of about 1 GPa, and aged them: it put a vacancy (neutral, and +2) or a proton at each O, or a hydride beside each metal atom, relaxed, undid that and relaxed again, and kept any form that was over 0.04 eV lower with no O–O or metal–metal bond. A wider search can still find lower ones. A sputtered or ALD film isn't made so, and its structure may differ.", "known_errors": "An initial-state shift can have the wrong sign beside a defect: in our first 450 or so defects, r²SCAN's hole added 0.4 to 1.0 eV at a hydroxyl, and took 0.3 to 1.0 eV from a metal with trapped electrons, 0.2 ± 0.1 from a hydride's metal and 0.1 ± 0.2 from an O beside a vacancy. Beside a charged defect that was alone, with no free carriers, the shifts would be roughly 0.2 eV higher for each positive charge and lower for each negative one, which can be 100% of them, and that isn't added. The few drawn atoms leave the zero of the shifts with a hole unsure by about 0.04 eV, or 8% of a shift of 0.5 eV. In five defects' cells, a cutoff of 600 eV or four k-points moved r²SCAN's shifts by at most 0.01 eV, or 2% of their mean size. Between gases, such shifts were within about 5% of those of PySCF with all electrons, though each metal had only two or three gases. No larger cell was tried, and no second code has repeated a film.", "lab_check": "Against hydroxyls' measured O 1s shifts in eight crystalline hydroxides and oxyhydroxides, r²SCAN's were 14% (0.16 eV) off on average, mostly too small, which passes our bar of 25%. LAK's and HSE06's were 12% off. In amorphous InGaZnO₄, ZnGa₂O₄ and ZnAl₂O₄, seven separations of O 1s from a metal's line, less the same in that metal's own oxide, were 92% (0.23 eV) off in r²SCAN, which misses that bar, though the sources themselves scatter by 0.1 to 0.3 eV. The shifts of metal–metal bonds in GaSe and InSe had the right sign and were 33% too small, but are too few for a test. No shift at a vacancy or a hydride was checked.", "series": "XPS shifts: added H atoms in amorphous In–Ga–Zn oxide (In:Ga:Zn = 2:1:1)", "cell": {"name": "cell 8, site 152", "atoms_with_no_defect": "In36 Ga18 Zn18 O99", "side_Å": 12.94, "film's_density_g/cm³": 6.1}, "charge": "−1", "hydrogen_is": "a hydroxyl", "atoms_within_4_Å_of_the_defect_or_described_below,_by_their_numbers_in_this_cell,_xyz_in_Å": "H 171: 0.00 0.00 0.00; O 117: 0.15 -0.76 0.60; O 152: 0.77 1.07 -1.60; O 158: -1.16 1.52 0.83; Ga 44: 0.14 -2.12 -0.74; Zn 63: -1.39 -0.26 1.76; In 33: 0.93 2.22 0.25; O 139: -1.20 -1.41 -1.79; O 73: 1.31 1.22 2.08; O 132: 1.98 -2.01 -0.64; In 22: 2.54 -0.91 1.21; In 20: 2.37 -0.25 -1.90; O 108: 3.06 0.63 -0.05; Zn 61: -0.81 1.98 -2.41; O 161: -2.86 -1.27 0.91; Zn 69: -0.48 2.22 2.71; O 113: 1.08 -1.55 -3.20; O 72: -0.20 -3.72 0.03; In 31: -3.33 -1.16 -1.32; O 155: 0.18 3.54 -1.38; Ga 41: -0.70 -1.08 -3.58; In 12: -3.00 2.35 0.28; O 79: -1.45 0.47 3.59; In 15: 0.30 -2.77 3.00", "about_this_form": ["A wider search in r²SCAN has since found a lower form at this site and charge.", "In r²SCAN this form's highest filled level lies over the conduction edge or within 0.3 eV of it, so in a larger cell the band may take its electrons.", "Its H is bonded as at charge +1, and metals nearby trap the two further electrons. Except in Ga-rich films with no In, such forms nearly always lie over their site's form at +1 in HSE06, even with the Fermi level at the conduction edge."], "atoms": [{"line": "O 1s of atom 117", "is": "a hydroxyl's O", "neighbours_(and_how_many_O_each_metal_has)": "Ga at 1.91 Å (4 O), Zn at 2.00 Å (4 O), In at 2.47 Å (7 O); H at 0.981 Å", "from_the_defect_Å": 0.98, "in_the_perfect_film": "Ga at 1.93 Å (4 O), Zn at 1.96 Å (4 O), In at 2.12 Å (5 O), In at 2.44 Å (7 O)", "moved_from_there_Å": 1.1, "initial-state_shift_in_r²SCAN_eV": 0.77, "of_which_the_change_from_the_perfect_film_eV": 0.38, "shift_with_the_hole_eV": {"r²SCAN": 1.33, "LAK": 1.39, "HSE06": 1.25}}, {"line": "In 3d of atom 15", "is": "a metal with a share of the trapped electrons", "neighbours": "O at 2.17, 2.21, 2.25 and 2.44 Å; nearest metal Ga at 3.18 Å", "from_the_defect_Å": 4.09, "in_the_perfect_film": "O at 2.12, 2.12, 2.12, 2.18 and 2.20 Å; nearest metal Ga at 3.14 Å", "moved_from_there_Å": 0.17, "s_electrons_gained_in_r²SCAN": 0.23, "initial-state_shift_in_r²SCAN_eV": 0.17, "of_which_the_change_from_the_perfect_film_eV": -0.26, "shift_with_the_hole_eV": {"r²SCAN": -0.95, "LAK": -0.96, "HSE06": -1.11}}], "other_atoms_within_4_Å": {"columns": "the atom (and its neighbours), its distance from the defect in Å, its initial-state shift in r²SCAN, and the change in that from the perfect film, in eV", "rows": ["O 152 (In3Zn) 2.07 -0.22 0.16", "O 158 (In2Zn2) 2.09 -0.62 -0.17", "Ga 44 (4 O) 2.25 0.01 0.02", "Zn 63 (4 O) 2.26 0.04 0.33", "In 33 (6 O, was 7 O) 2.42 -0.29 0.08", "O 139 (InGa2) 2.57 -0.02 -0.20", "O 73 (In2GaZn) 2.74 -0.32 -0.14", "O 132 (In3Ga) 2.89 -0.15 -0.05", "In 22 (7 O) 2.95 0.35 0.20", "In 20 (6 O) 3.05 -0.39 0.24", "O 108 (In2Ga, was In3Ga) 3.12 -0.48 0.15", "Zn 61 (5 O) 3.22 -0.32 0.09", "O 161 (InZn3) 3.26 0.27 0.04", "Zn 69 (6 O) 3.53 -0.45 -0.07", "O 113 (InGaZn2) 3.71 -0.15 0.13", "O 72 (In2Ga) 3.73 0.11 0.17", "In 31 (6 O) 3.76 -0.22 0.05", "O 155 (In3Zn) 3.81 -0.83 0.08", "Ga 41 (4 O) 3.81 -0.03 -0.08", "In 12 (6 O) 3.82 -0.43 -0.02", "O 79 (InGaZn2) 3.90 0.23 0.04"]}, "initial-state_shifts_in_r²SCAN_of_the_cell's_98_O_other_than_a_hydroxyl's": {"mean_change_from_the_perfect_film_of_the_11_within_4_Å_eV": 0.02, "greatest_eV": {"here": 0.95, "at_the_same_sites_in_the_perfect_film": 1.08}, "number_over_+0.8_eV": {"here": 3, "at_the_same_sites_in_the_perfect_film": 3}}, "rough_addition_to_the_shifts_beside_the_defect_if_it_were_alone,_with_no_background_or_free_carriers,_as_a_point_charge_in_the_film's_calculated_static_permittivity_eV": -0.19, "mean_seconds_for_one_hole_on_16_vCPUs,_with_the_last_two_starting_from_r²SCAN's_orbitals": {"the start in PBEsol": 231, "r²SCAN": 374, "LAK": 446, "HSE06": 2415}, "run_times": ["r²SCAN ground state, with core levels and field gradients, in VASP, 2 runs (171 to 172 atoms): 1,074 to 1,702 s each on 16 vCPUs (AMD EPYC, Intel Xeon).", "single points with a core hole in r²SCAN, then LAK, then HSE06, in VASP, 2 runs (172 atoms): 3,169 to 3,765 s each on 16 vCPUs (AMD EPYC, Intel Xeon).", "LAK ground state, with core levels and field gradients, in VASP (172 atoms): 680 s on 16 vCPUs (Intel Xeon).", "HSE06 ground state, with core levels and field gradients, in VASP (172 atoms): 3,225 s on 16 vCPUs (AMD EPYC)."]}